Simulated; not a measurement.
{"formula": "CrNpO4(OH)2", "space_group": "P-1", "property": "effective masses", "method": {"name": "r²SCAN without spin–orbit coupling or phonons, as the bare bands' conductivity masses, averaged over each edge's carriers at 300 K", "program": "The DFT code and BoltzTraP2 26.3.1", "known_error": "Our tests don't cover masses that fail their checks, or that are from a gap under 0.1 eV."}, "notes": ["Carrier masses, by BoltzTraP2 on the DFT code's bands in r²SCAN without spin–orbit coupling, whose gap is 0.08 eV. They are averaged over the carriers in all of a band edge's valleys at 300 K, with one relaxation time. Below, k is in the reciprocal axes of the conventional cell. The figures in these notes are only a guide, and aren't given as values.", "Values are capped at 50 mₑ. A heavier mass is only rough, and the interpolation's noise can make it far too light.", "In reality an actinide's 5f bands are much changed by spin–orbit coupling and by correlation, which are left out, so the figures for any edge that is made of them are only a rough guide.", "The remaining notes are on the crystal's structure and ground state.", "A partly filled 5f shell has several states in r²SCAN, and a calculation can end in one that is up to 0.1 eV per atom above the lowest, with another gap and another ranking of the magnetic orders.", "The ground state's moments on neptunium are the spins alone, without the orbital moments that spin–orbit coupling brings. The real moments on neptunium, and their order, may be quite different, or they may vanish.", "r²SCAN puts the filled 5f levels of neptunium too high and the empty ones too low, so the real gap may be much wider than r²SCAN's, as it was by 1.5 to 2 eV in our tests of three dioxides.", "The ground state's two gaps alone don't show whether spin–orbit coupling has inverted the bands.", "r²SCAN can choose the wrong magnetic order, or give one to a crystal that really has none."], "caution": "Some of these results are doubtful; see the notes after them.", "structure": {"cell": {"a": 4.922, "b": 5.082, "c": 5.397, "alpha": 63.33, "beta": 89.59, "gamma": 63.52}, "sites": [["Cr", "1a", 0, 0, 0], ["Np", "1f", 0.5, 0, 0.5], ["O", "2i", 0.0775, 0.5365, 0.2307], ["O", "2i", 0.2565, 0.8641, 0.7528], ["O", "2i", 0.3654, 0.8789, 0.253], ["H", "2i", 0.1124, 0.4751, 0.7863]], "relaxed_in": "r²SCAN", "starting_structure": "a calculated one from the Alexandria database"}, "values": {"electron_mass_mₑ": null, "hole_mass_mₑ": null}, "ground_state": {"method": "r²SCAN", "program": "dft", "energy_above_hull_meV_per_atom": 98, "magnetic_order": "ferromagnetic", "kind_of_order_is_decided_in_this_method": false}, "notes_on_the_results": {"notes": ["Electrons, whose edge lies at the zone-boundary point k = (0.5, 0.5, 0.5): 54 mₑ at 14° from a, 89 at 17° from [011] and 200 at 17° from [1−11], with a harmonic mean of 86. Their density-of-states mass, that of one band with both spins which would hold as many carriers as all their valleys do, is 23.0 mₑ. At the edge's own wavevector, the next band of its spin lies 0.41 eV higher. Among the states within 0.1 eV of the edge, that vertical distance falls to about 0.27 eV. The other spin's edge lies about 0.08 eV higher.", "Holes, whose edge lies at the zone-boundary point k = (0, 0.5, 0): 1.20 mₑ at 11° from [1−11], 2.15 at 15° from b and 2.39 at 13° from [10−1], with a harmonic mean of 1.75. Their density-of-states mass, that of one band with both spins which would hold as many carriers as all their valleys do, is 1.06 mₑ. At the edge's own wavevector, the next band of its spin lies 0.72 eV lower. Among the states within 0.1 eV of the edge, that vertical distance falls to about 0.61 eV. The other spin's edge lies about 1.13 eV lower.", "With a gap under 0.1 eV the masses are unsure, since a slight error in the levels could close it, or change a light mass greatly.", "The remaining notes are on the crystal's structure and ground state.", "The magnetic order is undecided, since the lowest states are too close to rank with confidence.", "The gap depends on the order: in r²SCAN and on the same k-points, another state, with opposed spins and no net moment, has a gap of 0.29 eV."]}, "run_times": {"this_property": ["r²SCAN single point with band energies, 5 runs (10 atoms, 960 k-points, spin-polarised): from 39 s (bands at 234 k-points) to 2.6 min (bands at 294 k-points) on 16 vCPUs, summing to 7.6 min.", "BoltzTraP2, band interpolation and Boltzmann transport (10 atoms, 5 bands, 774 irreducible k-points): 25 s on 4 vCPUs (AMD EPYC).", "Together these used 2.0 vCPU-hours."]}}